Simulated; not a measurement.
{"formula": "AcFePH", "space_group": "P4/nmm", "property": "Bader charges", "method": {"name": "r²SCAN, with Bader's analysis of the density", "program": "our DFT code", "known_error": "In our tests on over 100 crystals, our DFT code's and VASP's mean charges of an element differed by 0.01 e in the median, and by about 0.3 e at most, in perchlorates, where our DFT code's match a calculation with all the electrons."}, "notes": ["A Bader charge is not an oxidation state: in a salt it's usually smaller, and in an alloy it also counts how the atoms share the space.", "Our own script averages the atoms' charges, and gives any maximum of the density on a bond between two like atoms of a non-metal or metalloid to those atoms.", "Electrons between the atoms, as in an electride, count as an atom's unless the density has a maximum there.", "The values leave out spin–orbit coupling.", "The remaining notes are on the crystal's structure and ground state.", "In square sheets of Fe in tetrahedra, r²SCAN gives moments that are too large, and often a gap. Real crystals with such sheets are mostly metals, with smaller moments or, as in FeSe and LiFeAs, no magnetic order.", "r²SCAN can give a metal moments that are too large, or that the real one lacks, and can choose the wrong order.", "r²SCAN puts the magnetic metals Cr, Fe and Co too low in energy beside many of their compounds, so this crystal's energy above the hull may be too high."], "caution": "The crystal's structure or ground state is in some doubt; see the notes after the results.", "values": {"mean_charges_e": {"Ac": 1.8, "Fe": 0.46, "P": -1.55, "H": -0.72}, "mean_basin_volumes_Å3": {"Ac": 23.9, "Fe": 12.6, "P": 23.3, "H": 10.0}}, "structure": {"origin_choice": 2, "cell": {"a": 3.936, "c": 8.998}, "sites": [["Ac", "2c", 0.25, 0.25, 0.3166], ["Fe", "2a", 0.75, 0.25, 0], ["P", "2c", 0.25, 0.25, 0.8415], ["H", "2b", 0.75, 0.25, 0.5]], "relaxed_in": "r²SCAN", "starting_structure": "a calculated one from the Alexandria database"}, "ground_state": {"method": "r²SCAN", "program": "our DFT code", "energy_above_hull_meV_per_atom": 43, "magnetic_order": "ferromagnetic", "kind_of_order_is_decided_in_this_method": false}, "notes_on_the_results": {"notes": ["The remaining notes are on the crystal's structure and ground state.", "The magnetic order is undecided, since the lowest states are too close to rank with confidence."]}, "run_times": {"this_property": ["Our DFT code, r²SCAN single point with Bader charges (8 atoms, 648 k-points, spin-polarised): 92 s on 4 vCPUs (Intel Xeon)."]}}